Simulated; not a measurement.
{"material": "amorphous Si₉₄P₆ oxide", "nominal_atomic_percent": {"O": 67.0, "P": 1.98, "Si": 31.02}, "how_its_cells_were_made": "The learned potential PET-MAD-S 1.6 cooled 6 melts of about 100 atoms (starting temperature 4200 to 4500 K) at 93 to 99 K/ps, with its pressure corrected to DFT's, to 45% of their starting temperature, and then to 300 K in a few ps. VASP, in r²SCAN+rVV10 without spin, then relaxed each glass's atoms and volume at 0 K. Springs kept the hot anions from pairing. So fast a quench leaves more disorder than a real glass has, and the composition may really crystallise or unmix.", "cell": "Number 5 of 6. One cell's values scatter about the glass's.", "atoms_in_the_cell": {"O": 67, "P": 2, "Si": 31}, "structure": {"method": "A learned potential's quench, last relaxed in r²SCAN+rVV10 by our DFT code.", "cubic_cell_side_angstrom": 11.374, "positions_angstrom": {"O": [[10.55, 5.79, 7.98], [2.68, 0.23, 5.3], [0.42, 1.82, 5.54], [3.41, 5.94, 10.52], [1.88, 6.7, 3.96], [2.87, 9.21, 4.08], [6.62, 5.92, 11.25], [6.7, 8.47, 0.08], [3.48, 2.92, 10.24], [1.3, 0.4, 10.02], [6.29, 4.12, 6.18], [2.2, 10.46, 7.88], [6.05, 2.54, 10.5], [2.32, 5.65, 1.58], [8.51, 2.99, 10.73], [1.57, 8.39, 6.14], [10.26, 9.04, 1.49], [10.43, 4.71, 10.43], [10.33, 7.31, 10.01], [1.46, 6.95, 9.22], [5.08, 8.7, 6.89], [7.44, 5.95, 4.43], [0.67, 10.91, 1.25], [0.12, 8.97, 8.29], [11.14, 1.89, 2.36], [0.71, 8.94, 10.89], [8.59, 5.2, 6.62], [10.97, 2.18, 11.06], [8.08, 0.97, 9.08], [7.27, 3.06, 8.28], [5.78, 4.96, 8.85], [4.53, 3.0, 7.77], [0.57, 4.38, 3.1], [3.86, 0.34, 9.4], [9.28, 1.6, 6.5], [4.06, 11.32, 2.99], [7.17, 10.16, 6.6], [4.63, 6.92, 1.2], [8.59, 8.15, 7.28], [0.74, 11.35, 3.71], [7.45, 9.59, 9.04], [6.72, 8.48, 4.6], [9.13, 7.86, 3.52], [4.65, 9.22, 9.88], [9.86, 3.85, 1.5], [10.63, 3.84, 6.62], [2.44, 4.55, 8.48], [0.24, 8.71, 3.82], [0.31, 10.68, 6.2], [9.87, 3.1, 4.22], [8.28, 5.76, 9.31], [6.21, 6.54, 6.67], [10.63, 1.18, 8.67], [6.05, 10.9, 10.75], [9.27, 10.57, 7.68], [10.31, 10.92, 10.81], [6.14, 7.41, 9.08], [4.54, 4.29, 0.78], [4.64, 1.73, 1.05], [11.27, 6.73, 2.2], [10.69, 6.13, 5.45], [3.78, 6.73, 7.99], [5.05, 10.47, 5.1], [6.98, 7.18, 2.26], [3.55, 10.82, 0.49], [2.25, 1.88, 8.11], [2.24, 1.4, 1.91]], "P": [[8.15, 9.49, 7.64], [10.15, 5.34, 6.55]], "Si": [[2.77, 6.04, 9.05], [0.34, 8.04, 9.59], [10.55, 8.07, 2.77], [0.84, 0.72, 2.3], [5.24, 7.32, 7.68], [2.36, 0.4, 8.8], [10.36, 2.54, 5.69], [9.24, 0.8, 7.94], [7.45, 2.34, 9.72], [7.59, 7.41, 3.72], [6.3, 9.35, 10.17], [3.17, 3.1, 8.65], [1.05, 0.37, 5.23], [6.01, 9.39, 5.74], [4.44, 10.73, 10.52], [1.63, 8.22, 4.51], [3.63, 0.62, 1.61], [5.94, 3.76, 7.73], [11.13, 9.9, 0.42], [6.21, 7.15, 0.88], [3.62, 10.63, 4.37], [4.7, 2.9, 11.32], [6.75, 5.99, 9.65], [1.18, 5.86, 2.73], [3.69, 5.68, 0.71], [11.12, 0.83, 10.18], [9.87, 5.87, 9.46], [7.15, 5.48, 5.92], [9.95, 3.43, 11.3], [10.7, 3.37, 2.82], [1.05, 9.58, 7.12]]}}, "density": {"method": "The volume that VASP's r²SCAN+rVV10 gave after the learned potential's quench.", "known_error": "It was 4% from the measured density (root mean square) in 45 oxide glasses and dense films.", "g_per_cm3": 2.26}, "thermal_conductivity": {"method": "Calculated by the harmonic theory of Allen and Feldman, in r²SCAN+rVV10 without spin, by our plane-wave PAW DFT code. That relaxed the cell's atoms again at its volume, to 0.003 eV/Å, and found its force constants by perturbation theory, at 500 eV and Γ. They were interpolated to 4×4×4 wavevectors, with the long-ranged forces of the Born charges. A mode's diffusivity sums its couplings to the others by the heat flux, and we gave that sum's delta function a Gaussian's standard deviation of 1.5 meV, which is four spacings of the lower half of the modes. The modes have Bose–Einstein statistics, and the structure is frozen at every temperature. Anharmonicity, the long free paths of sound waves, any electrons' heat and a film's interfaces are left out.", "known_error": "It usually reads low, and it failed its check on films. For about 55 bulk oxide glasses at room temperature, it gave a median 0.8 of the measured value, and 0.65 to 1.1 for eight in ten. About a quarter of those were measured as diffusivities, which we multiplied by our own heat capacities. For 19 oxide and nitride films the median was 0.8 too, but that range was 0.5 to 1.6, and it predicted the changes between one laboratory's films no better than assuming none. In–Zn and In–Ga–Zn oxides read 0.45 to 0.75, and no oxide of Hf or Zr could be checked. Other temperatures are nearly unchecked, and the cold values can be much lower still, as Si₃N₄'s was at 100 K.", "at_300_k_w_per_m_k": 0.935, "along_x_y_and_z_at_300_k_w_per_m_k": [0.861, 0.931, 1.01], "by_temperature_w_per_m_k": {"100 K": 0.451, "150 K": 0.636, "200 K": 0.766, "250 K": 0.862, "300 K": 0.935, "400 K": 1.04, "500 K": 1.1, "600 K": 1.15}}, "dielectric_response": {"method": "Perturbation theory in r²SCAN+rVV10 by our DFT code, on a shifted 2×2×2 mesh, with the ions' part from the harmonic modes at Γ. One soft mode can dominate that part in a cell.", "known_error": "These weren't themselves checked against measurements. In 356 oxide cells both constants were a median 2% above those of a method in VASP, whose static constant erred by about 25% against measured oxides. That one was 1.6 to 1.8 times too high for five of nine films with much La or Zr, and only 0.4 to 0.6 of the four highest measured constants, those of Nb₂O₅, SrTa₂O₆, LaLuO₃ and a bismuth borate.", "electronic_dielectric_constant": 2.16, "static_dielectric_constant": 4.01, "mean_born_charges_e": {"O": -1.6, "P": 3.42, "Si": 3.23}}, "run_times": ["r²SCAN+rVV10 relaxation, perturbation theory with a field and Allen–Feldman sums in our DFT code (100 atoms): 459 s on 16 vCPUs (AMD EPYC)."]}